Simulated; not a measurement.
{"formula": "Ti2Ni2Sn", "space_group": "P4_2/mnm", "property": "Bader charges", "method": {"name": "r²SCAN, with Bader's analysis of the density", "program": "our DFT code", "known_error": "In our tests on over 100 crystals, our DFT code's and VASP's mean charges of an element differed by 0.01 e in the median, and by about 0.3 e at most, in perchlorates, where our DFT code's match a calculation with all the electrons."}, "notes": ["A Bader charge is not an oxidation state: in a salt it's usually smaller, and in an alloy it also counts how the atoms share the space.", "Our own script averages the atoms' charges, and gives any maximum of the density on a bond between two like atoms of a non-metal or metalloid to those atoms.", "Electrons between the atoms, as in an electride, count as an atom's unless the density has a maximum there.", "The values leave out spin–orbit coupling."], "caution": "The crystal's structure or ground state is in some doubt; see the notes after the results.", "values": {"mean_charges_e": {"Ti": 1.36, "Ni": -1.14, "Sn": -0.44}, "mean_basin_volumes_Å3": {"Ti": 10.3, "Ni": 15.6, "Sn": 21.5}}, "structure": {"cell": {"a": 6.767, "c": 6.413}, "sites": [["Ti", "4f", 0.1453, 0.1453, 0], ["Ti", "4g", 0.3168, 0.6832, 0], ["Ni", "8j", 0.3722, 0.3722, 0.2056], ["Sn", "4d", 0, 0.5, 0.25]], "relaxed_in": "r²SCAN", "starting_structure": "a calculated one from the Materials Cloud three-dimensional crystals database, as copied in the data set Massive Atomic Diversity"}, "ground_state": {"method": "r²SCAN", "program": "our DFT code", "energy_above_hull_meV_per_atom": 13, "magnetic_order": "none"}, "notes_on_the_results": {"notes": ["The remaining notes are on the crystal's structure and ground state.", "Learned potentials relaxed some other structures of this formula and put them higher, and DFT didn't calculate them, so one may still be lower."]}, "run_times": {"this_property": ["Our DFT code, r²SCAN single point with Bader charges (20 atoms, 288 k-points): 20 s on 16 vCPUs (AMD EPYC)."]}}